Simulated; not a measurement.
{"formula": "FeI2", "space_group": "C2/m", "property": "electric field gradients and quadrupole couplings", "method": {"name": "r²SCAN+U+rVV10 (U = 2.5 eV on Fe)", "program": "dft", "known_error": "In our tests on 74 crystals, none a known magnet or with a U, 83 quadrupole couplings lay typically 10% from the measured ones, but small ones can be far off, and in four salts with nearly degenerate d orbitals Fe's Mössbauer splittings were mostly 1.6 to 3 times too large."}, "notes": ["The gradients are for atoms at rest. Vzz is the tensor's principal value of largest size. A coupling is the size of eQVzz/h, for the isotope's tabulated quadrupole moment Q (Stone, IAEA, INDC(NDS)-0833, 2021).", "Spin–orbit coupling is left out, which can move the gradients at and beside I. In our tests it moved some heavy elements' by next to nothing, and Bi's in Bi₂Se₃ by over half.", "The gradients are those of the magnetic state, whose order, uneven filling of the orbitals or slight distortion can give a site a gradient or an asymmetry that the structure's symmetry forbids. Where it makes a site's atoms differ, the largest is given. An NQR line leaves out the hyperfine field of that order, which would split it.", "The remaining notes are on the crystal's structure and ground state.", "In our tests on five chlorides and bromides, the gap in r²SCAN with a U was up to 1.5 eV too narrow.", "With spin–orbit coupling a gap in r²SCAN+U+rVV10 is usually too narrow, so it needn't be nearer the real one than the gap without.", "r²SCAN+U+rVV10 can choose the wrong magnetic order, or give one to a crystal that really has none.", "With a U, an order of the d orbitals can distort a crystal far more than it really does."], "caution": "Some of these results are doubtful; see the notes after them.", "values": {"sites": {"Fe": {"Vzz_1e21_V_per_m2": 18.2, "asymmetry": 0.07}, "I": {"Vzz_1e21_V_per_m2": -7.54, "asymmetry": 0.81, "Vzz_axis": "at 74° to its shortest bond (to Fe)", "isotope": "127I", "quadrupole_coupling_size_MHz": 125, "highest_NQR_line_MHz": 34.2}}}, "structure": {"cell": {"a": 6.956, "b": 4.119, "c": 6.773, "beta": 90.5}, "sites": [["Fe", "2a", 0, 0, 0], ["I", "4i", 0.3326, 0, 0.2397]], "relaxed_in": "r²SCAN+U+rVV10 (U = 2.5 eV on Fe)", "starting_structure": "a calculated one from the Materials Project"}, "ground_state": {"method": "r²SCAN+U+rVV10", "program": "dft", "energy_above_hull_meV_per_atom": 0, "magnetic_order": "antiferromagnetic"}, "notes_on_the_results": {"notes": ["By Löwdin's projections, I's p orbital along the axis of Vzz holds 1.86 electrons, and the two across it 1.81 each on average. These counts move charge from anions to cations, so they compare only between sites with like neighbours, and to about 0.03 electron. In our tests an imbalance of under 0.2 electron followed the gradient poorly.", "Where the asymmetry is near 1, Vzz's sign and axis say little.", "The remaining notes are on the crystal's structure and ground state.", "The crystal's relaxation began in space group P-3m1 with 3 atoms in the primitive cell, and didn't keep that symmetry.", "An estimate puts this formula's other structure higher. It rests on a stored DFT result in the DFT code's r²SCAN+U, shifted by a fit to the scale of the DFT code's r²SCAN+U+rVV10. Only the shift depends on a structure that a learned potential relaxed.", "In rougher runs, whose k-points may differ, another magnetic order has nearly the lowest one's energy, and a gap in r²SCAN+U+rVV10 that is about 0.4 eV narrower.", "The electrons with a U may settle in several states, and this is the lowest that a search found in this cell."]}, "run_times": {"this_property": ["r²SCAN+U+rVV10 single point with electric field gradients (6 atoms, 192 k-points, spin-polarised): 19 s on 16 vCPUs (AMD EPYC).", "r²SCAN+U+rVV10 single point (6 atoms, 192 k-points, spin-polarised): 23 s on 16 vCPUs (AMD EPYC).", "Together these used 11 vCPU-minutes."]}}